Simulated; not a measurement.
{"formula": "MnSe2O5", "space_group": "C2/c", "property": "lattice thermal conductivity", "of": {"temperature_K": 300}, "method": {"name": "the phonons' Boltzmann equation with three-phonon, four-phonon and isotope scattering but none by spins, and wave-like tunnelling between branches, on forces from r²SCAN+U", "program": "The DFT code, phono3py 4.13 and FourPhonon 1.3, with our own scripts for the force constants", "known_error": "In our tests near 300 K, some in PBEsol, crystals that were too anharmonic for this method or had imaginary modes came out at 0.3 to 4 times the measured value."}, "notes": ["The crystal is taken as perfectly ordered, and any mixing of its elements on one kind of site, as in a solid solution, would usually lower the conductivity, and greatly if their masses differ widely.", "The forces are those of the antiferromagnetic state that was calculated, at 0 K. Heat that the spins carry is left out, and so is their scattering of phonons. That scattering would lower the lattice's part, above all where the spins are disordered. In our test at 300 K, MnF₂, MnO and MnTe, and NiO and Fe₂O₃ with a U, came out at 0.7 to 1.4 times their measured conductivities, but Cr₂O₃ at 3.4 times.", "An element's sites are numbered in the order in which the structure lists them.", "Wavevectors q are in the reciprocal axes of the conventional cell. After ≡ comes the shortest equivalent one.", "The remaining notes are on the crystal's structure and ground state.", "In our tests on oxides of divalent Mn or Ni, the gap in r²SCAN with a U was mostly too narrow, by up to 1.8 eV.", "r²SCAN+U can choose the wrong magnetic order, or give one to a crystal that really has none."], "caution": "Some of these results are doubtful; see the notes after them.", "values": {"conductivity_W_per_m_K": null}, "structure": {"cell": {"a": 8.039, "b": 10.951, "c": 5.881, "beta": 118.28}, "sites": [["Mn", "4e", 0, 0.0815, 0.25], ["Se", "8f", 0.1492, 0.3577, 0.1217], ["O", "4e", 0, 0.4203, 0.25], ["O", "8f", 0.154, 0.0663, 0.6712], ["O", "8f", 0.1901, 0.2146, 0.2282]], "relaxed_in": "r²SCAN+U (U = 1.7 eV on Mn)", "starting_structure": "a calculated one from the Materials Project"}, "ground_state": {"method": "r²SCAN+U", "program": "dft", "energy_above_hull_meV_per_atom": 0, "magnetic_order": "antiferromagnetic"}, "notes_on_the_results": {"notes": ["The conductivity isn't settled, since the calculation gives its phonons a mean width of 22.0% of their frequencies, counting none as over 100%, which is too wide for the method, whose limit is 8%. That width may be the method's error, since the crystal has stiff bonds, with phonons up to 904 cm⁻¹, and where such bonds swing, as in a molecular ion, this method can overstate four-phonon scattering. Without four-phonon scattering, whose calculated rates are unsure once they are so high, the mean width would be 5.4%. The fitted force constants give no imaginary phonon.", "The solution itself came to 0.75 W/(m K), as a mean over directions. That and the figures below may be far off, and count as no values. In our tests, crystals that were too anharmonic mostly came out at 0.4 to 0.9 times their measured conductivities, but CuI at 4 times. The force constants were fitted to the forces in 46 randomly displaced supercells, with Born charges found by perturbation theory with PBEsol+U, on the crystal as relaxed in that, with a U of 3.9 eV on Mn.", "By direction, the solution came to 0.94 W/(m K) along a, 0.81 along b and 0.62 along c, and its principal values are 0.51, 0.81 and 0.94. The lowest lies 2° from the normal to a and b.", "The heat capacity is 2.27 MJ/(m³ K). In displacements as large as classical thermal motion's, the cubic forces are 16% of the harmonic ones. The strongest bonds set that figure, which says little of a loosely held atom. Over all the modes, most of which carry little heat, the phonons' widths are on average 22.0% of their frequencies, and would be 5.4% without four-phonon scattering. Four-phonon collisions make 45% of the scattering of those that carry the heat.", "Half of the heat is carried by phonons below 195 cm⁻¹, and nine tenths below 617, in a spectrum that reaches 904 and whose widest gap runs from 665 to 740. Half is carried by free paths of over 0.49 nm, in modes that hold 11% of the heat capacity. Half is carried by phonons that are faster than 1.4 km/s, and half by those that live longer than 0.36 ps. These medians follow whichever modes still carry the heat, so more scattering can raise them.", "By frequency, in steps of 100 cm⁻¹ from zero, the shares of the heat are 23, 28, 19, 9, 3, 6, 3, 3 and 6%. By branch, counted from the lowest at each wavevector, the first 6 carry 2, 7, 5, 2, 2 and 2%, and the other 42 together 79%.", "These are the 8 modes with the largest shares of the heat on this mesh of 450 wavevectors, each with its number of equivalent wavevectors, its frequency, speed and lifetime, and their joint share: branch 2 at q = (0, 0, 1/9), ×2, 15 cm⁻¹, 2.1 km/s, 7.0 ps, 2.1%; branch 2 at q = (0, 1/5, 1/9), ×4, 22 cm⁻¹, 2.5 km/s, 2.5 ps, 1.6%; branch 2 at q = (0, 1/5, 0), ×2, 17 cm⁻¹, 2.7 km/s, 2.7 ps, 1.0%; branch 40 at q = (1/5, 1/5, −2/9), ×4, 595 cm⁻¹, 10 km/s, 0.20 ps, 0.9%; branch 40 at q = (1/5, 0, −2/9), ×2, 617 cm⁻¹, 12 km/s, 0.23 ps, 0.7%; branch 40 at q = (1/5, 1/5, −1/9), ×4, 614 cm⁻¹, 12 km/s, 0.10 ps, 0.6%; branch 3 at q = (0, 0, 1/9), ×2, 23 cm⁻¹, 3.0 km/s, 0.89 ps, 0.5%; branch 29 at q = (0, 0, 1/9), ×2, 332 cm⁻¹, 7.2 km/s, 0.30 ps, 0.5%. The modes nearest Γ also stand for the longer waves that the mesh misses, so their shares, and those of the lowest frequencies, depend on the mesh. The four-phonon rates are sampled at random, so the lifetime and share of a mode that is scattered mostly that way can be far off.", "It would be 84% higher without four-phonon scattering, the same with one isotope of each element, and the same by relaxation times, which treat every collision as resisting the flow. Tunnelling between modes gives 71% of it, or 0.53 W/(m K), which is left out of the shares of the heat above. In grains of 100 nm, whose walls scatter every phonon, it is 0.75 W/(m K), or 100% as much. Of the heat in those grains, tunnelling aside, half is carried below 196 cm⁻¹ and nine tenths below 617, and the lowest three branches carry 14%. With the bulk crystal's tunnelling, the conductivity within such a grain is 0.94 W/(m K) along a, 0.81 along b and 0.62 along c. Tunnelling isn't calculated again for the mean values without four-phonon scattering, with one isotope of each element and in grains, but is held at 0.53 W/(m K).", "By the fitted force constants, the lowest optical mode at Γ is 39 cm⁻¹, with 77% of its kinetic energy on O (55% on O1 and 21% on O2), 12% on Se and 11% on Mn; and the lowest mode of the waves that double the cell, at the zone-boundary point q = (1, 0, 0) ≡ (0, 1, 0), is 32 cm⁻¹, with 58% of its kinetic energy on O (29% on O1 and 28% on O2), 24% on Mn and 18% on Se. Under 40 cm⁻¹ the fit can be off by tens of cm⁻¹, and can hide a weak instability.", "At 300 K its phonons are strongly damped. Heat then also shifts their frequencies, which is left out, and can change the value by a third or more. The widths and the four-phonon share may be too high, and the conductivity too low, since the crystal has stiff bonds, with phonons up to 904 cm⁻¹, and where such bonds swing, as in a molecular ion, this method can overstate four-phonon scattering.", "A separate calculation of its harmonic spectrum, by frozen waves, found no imaginary mode at its own wavevectors."]}, "run_times": {"this_property": ["Drawing of randomly displaced supercells: 3 s on 4 vCPUs (AMD EPYC).", "r²SCAN+U single point, 50 runs (spin-polarised): from 16 s (96 atoms, 2 k-points) to 2.5 min (160 atoms, 6 k-points) on 16 vCPUs (AMD EPYC), summing to 47 min.", "PBEsol+U single point (32 atoms, 24 k-points, spin-polarised): 25 s on 4 vCPUs (AMD EPYC).", "PBEsol+U single point (32 atoms, 90 k-points, spin-polarised): 21 s on 16 vCPUs (AMD EPYC).", "PBEsol+U relaxation (32 atoms, 24 k-points, spin-polarised, 9 steps): 23 s on 16 vCPUs (AMD EPYC).", "PBEsol+U single point with band energies, 3 runs (32 atoms, 90 k-points, spin-polarised): from 28 s (bands at 27 k-points) to 50 s (bands at 80 k-points) on 16 vCPUs (AMD EPYC), summing to 1.8 min.", "PBEsol+U DFPT permittivity and Born charges with their ground state (32 atoms, 40 k-points, 48-point k-mesh for the field's response in a reduced basis, spin-polarised): 13 min on 16 vCPUs (AMD EPYC).", "phono3py and FourPhonon, phonon Boltzmann transport with three-phonon scattering and randomly sampled four-phonon processes, after a fit of force constants to given forces (16 atoms, 450 three-phonon q-points): 6.2 min on 16 vCPUs (AMD EPYC).", "Together these used 19 vCPU-hours."]}}